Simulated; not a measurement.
{"formula": "SrEuAl3O7", "space_group": "Cmm2", "property": "magnetic ground state among collinear orders", "method": {"name": "r²SCAN", "program": "dft", "known_error": "On compounds whose moments are Eu's in our tests, it told rightly whether a magnet has a net moment or is an antiferromagnet in 40 of 65, gave a net moment to 25 of the 51 antiferromagnets, and gave moments to all 6 that have no magnetic order. Its competing phases and elements may have used any of our builds. Put on one zero, their energies agreed within 0.13 meV per atom in nine of ten, but about one magnetic run in fifty ended in another state."}, "notes": ["The moments are spins alone, and a site's is that within a sphere whose radius is about 0.4 of its atom's shortest bond.", "A label such as O3 counts that element's sites, in the structure's order.", "r²SCAN puts Eu's filled 4f levels too high, which narrows the gap of a compound of divalent Eu or closes it, and its volume can be 5% too small. It also binds trivalent Eu too weakly, by about 0.6 eV for each Eu atom beyond its usual error, in our test against measurement.", "Beside the open 4f shell of trivalent Ce, Eu or Yb, the gap in r²SCAN usually opens at the 4f levels, and was 4 to 8 times too narrow in our tests on five oxides."], "caution": "Some of these results are doubtful; see the notes after them.", "structure": {"cell": {"a": 11.01, "b": 11.125, "c": 5.165}, "sites": [["Sr", "4e", 0, 0.1615, 0], ["Eu", "4d", 0.3389, 0, 0.0224], ["Al", "4c", 0.25, 0.25, 0.503], ["Al", "4d", 0.1474, 0, 0.469], ["Al", "4e", 0, 0.3592, 0.5486], ["O", "2a", 0, 0, 0.3524], ["O", "2b", 0, 0.5, 0.7017], ["O", "4d", 0.1576, 0, 0.8033], ["O", "4e", 0, 0.3718, 0.2117], ["O", "8f", 0.1254, 0.2898, 0.6941], ["O", "8f", 0.2175, 0.1229, 0.3091]], "relaxed_in": "r²SCAN", "starting_structure": "a guess, made by putting other elements into another crystal's structure, and relaxing or resizing it with learned potentials"}, "values": {"magnetic_order": "ferromagnetic", "kind_of_order_is_decided_in_this_method": false, "net_moment_μB_per_formula_unit": 6.0, "magnetisation_T": 0.44, "site_moments_μB": {"Eu": 5.97, "O3": -0.04, "O4": -0.06}, "list_of_orders": [{"order": "parallel spins", "energy_meV_per_magnetic_atom": 0}, {"order": "spins opposed in none of the Eu–Eu pairs at 3.55 Å, none at 5.17 Å and half at 5.90 Å", "energy_meV_per_magnetic_atom": 0.2}, {"order": "spins opposed in none of the Eu–Eu pairs at 3.55 Å, all at 5.17 Å and none at 5.90 Å", "energy_meV_per_magnetic_atom": 0.2}, {"order": "spins opposed in none of the Eu–Eu pairs at 3.55 Å, all at 5.17 Å and half at 5.90 Å", "energy_meV_per_magnetic_atom": 0.3}, {"order": "spins opposed in all of the Eu–Eu pairs at 3.55 Å, none at 5.17 Å and none at 5.90 Å", "energy_meV_per_magnetic_atom": 0.8}]}, "ground_state": {"method": "r²SCAN", "program": "dft", "energy_above_hull_meV_per_atom": 15}, "notes_on_the_results": {"notes": ["By their coarse meshes of k-points, the list's energies can be several meV off.", "The lowest orders that were compared lie within 1 meV per magnetic atom of each other, so in this method the crystal would order only below about 10 K, if at all, unless other pairs of spins couple more strongly.", "Its Eu has a moment of about 6 μB, which marks it as trivalent, or nearly so. The real trivalent ion has no moment in its ground state, since its orbital moment, which is left out here, cancels its spin. r²SCAN also puts its one empty majority-spin 4f level at or just above the Fermi level, which closes any real gap or makes it far too narrow.", "The magnetic order is undecided, since the lowest states are too close to rank with confidence. One of them has opposed spins and no net moment, and the values are for another.", "This is the lowest state found from 12 collinear starts. The list's distances and energies, per Eu, are from rougher runs with fewer k-points, on the structure relaxed from parallel spins. With the full k-points, and relaxed only where that promised a gain, the best other state lies 0.2 meV per Eu higher. In the rougher runs, an opposed order at +0.9 meV per Eu has a gap in r²SCAN that is 0.09 eV wider than parallel spins'. The list leaves out further states, from +0.3 up."]}}